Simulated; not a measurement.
{"formula": "TaFe4Cu", "space_group": "F-43m", "property": "magnetic ground state among collinear orders", "method": {"name": "r²SCAN", "program": "dft", "known_error": "On metals of V to Ni other than oxides and halides in our tests, it told rightly whether a magnet has a net moment or is an antiferromagnet in 82 of 96, made strong magnets' net moments 14% too large on average, and gave moments to 13 of 22 that have no magnetic order. Its competing phases and elements may have used any of our builds. Put on one zero, their energies agreed within 0.13 meV per atom in nine of ten, but about one magnetic run in fifty ended in another state."}, "notes": ["The moments are spins alone, and a site's is that within a sphere whose radius is about 0.4 of its atom's shortest bond.", "The values with spin–orbit coupling rest on a further run, with no atom moved and the spins started along c. All the others leave it out.", "Moments that are too large can reverse the polarisation's sign, as they do in iron.", "r²SCAN puts the magnetic metals Cr, Fe and Co too low in energy beside many of their compounds, so one that has been made can seem unstable, most of all where that element is among its competing phases.", "In our tests r²SCAN made most magnetic metals' net moments too large, a few by over half. A weak moment can be several times too large, and even a large one may not be real.", "The magnetic orders were compared without spin–orbit coupling, which is strong on Ta, and can change which is lowest."], "caution": "Some of these results are doubtful; see the notes after them.", "structure": {"cell": {"a": 6.699}, "sites": [["Ta", "4a", 0, 0, 0], ["Fe", "16e", 0.6248, 0.6248, 0.6248], ["Cu", "4c", 0.25, 0.25, 0.25]], "relaxed_in": "r²SCAN", "starting_structure": "a calculated one from the Alexandria database"}, "values": {"magnetic_order": "ferrimagnetic", "kind_of_order_is_decided_in_this_method": true, "net_moment_μB_per_formula_unit": 7.56, "magnetisation_T": 1.17, "site_moments_μB": {"Ta": -0.79, "Fe": 2.27}, "spin_polarisation_at_fermi_level_percent": -58, "with_spin_orbit": {"sizes_of_spin_moments_μB": {"Ta": 0.76, "Fe": 2.3}, "net_spin_moment_μB_per_formula_unit": 7.75}, "without_it_on_the_same_k_points": {"sizes_of_spin_moments_μB": {"Ta": 0.77, "Fe": 2.3}, "net_spin_moment_μB_per_formula_unit": 7.73}, "list_of_orders": [{"order": "the ground state's order (spins opposed in none of the Fe–Fe pairs at 2.37 Å and all of the Fe–Ta pairs at 2.78 Å)", "energy_meV_per_magnetic_atom": 0}, {"order": "spins opposed in 1/4 of the Fe–Fe pairs at 2.37 Å and 3/4 of the Fe–Ta pairs at 2.78 Å (0.3 μB on Ta)", "energy_meV_per_magnetic_atom": 95}, {"order": "spins opposed in 1/3 of the Fe–Fe pairs at 2.37 Å (no moment on Ta)", "energy_meV_per_magnetic_atom": 131}]}, "ground_state": {"method": "r²SCAN", "program": "dft", "energy_above_hull_meV_per_atom": 128}, "notes_on_the_results": {"notes": ["By their coarse meshes of k-points, the list's energies can be several meV off.", "The polarisation is averaged over about 0.1 eV, and is negative since it favours the minority spin.", "This is the lowest state found from 17 collinear starts. The list's distances and energies, per Fe, are from rougher runs with fewer k-points, on the structure relaxed from parallel spins. The list leaves out further states, from +136 up."]}}